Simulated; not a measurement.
{"molecule": "HNC", "what": "How hydrogen isocyanide ionises, takes up an electron and breaks into ions, in the gas", "formula": "CHN", "smiles": "[C-]#[NH+]", "about": "Each species is calculated as one molecule in vacuum, in its lowest form found. Molecules are chosen to fill series, and some have never been made.", "series": ["The ions of CNHₙ, in the gas", "Ions by the loss of H from CNHₙ, in the gas"], "method": {"program": "PySCF 2.15.1, with density fitting. Our own code converges most of its orbitals, by direct minimisation, moves the atoms, and does some of its sums in a faster order.", "structures": "Relaxed in ωB97X-D3(BJ) and def2-TZVP (def2-SVP on C and H past 12 atoms), with core potentials beyond Kr, and with diffuse s and p functions for an anion. Differences of its forces gave the harmonic vibrations. Hirshfeld's charges and spins rest on spherical, spin-restricted Hartree–Fock atoms in their ground configurations, with fractional fillings.", "search": "A neutral's shapes, conformers and spins were searched with the learned potential OrbMol-v2, and then with DFT. Each ion was relaxed in its likely spins, first in def2-SVP, from the neutral's structure, from forms that the potential proposed and, with up to 8 atoms, from stretched and bent ones. It's the lowest form that any start reached, even if its bonds changed. Other isomers weren't searched for, and may lie lower.", "energies": "Differences of single points on those structures, with all electrons and scalar relativity (X2C), in x2c-TZVPPall with diffuse s, p and d functions (on H, x2c-TZVPall with a diffuse s). Each electronic state is the lowest found in ωB97X-D3(BJ), and the other methods start from it. Open shells are unrestricted, and so is a singlet where that was found to lower it. The main method is ωB97M-V, whose VV10 term is added after convergence, and B2GP-PLYP is a double hybrid. Each species has the spin that is lowest in ωB97M-V, unless all three other functionals put another lower. PBE0, and r²SCAN more so, tend to spread a hole or an extra electron too widely, which makes such ions too stable. An anion counts only if it holds its electron, in ωB97M-V and at its own structure, since the energy of one that doesn't depends on the basis.", "CCSD(T)": "On BHandHLYP's determinant of the same state, in x2c-QZVPPall with diffuse s to f functions (on H, x2c-TZVPPall with diffuse s and p). The empty orbitals are cut to the natural ones with fillings over about 10⁻⁴, and MP2 adds the rest. The valence is correlated, with the outer core of groups 1 to 12 and the filled d shell of groups 13 and 14. It isn't extrapolated to a complete basis.", "shared_terms": "Every method's value includes the same spin–orbit shift, from two-component X2C with Boettger's screening, in a split-valence basis, with 30% exact and 70% non-collinear Slater exchange, whose spin part is scaled where a transition metal's spin would otherwise change. In tests that scaling itself lowered a state by up to 0.14 eV (2% of an ionisation energy), and which states had it isn't recorded. The shift can also miss much of a degenerate level's lowering, which matters most in small radicals of heavy metals. Adiabatic values and thresholds are for 0 K, with the same unscaled zero-point energies. Vertical ones have none. An affinity is positive where the anion lies below the neutral."}, "checks_against_measurements": ["On 58 measured vertical ionisation energies of main-group molecules (all closed-shell, and mostly halides, hydrides and organics), ωB97M-V is off by a mean of 0.14 eV (1.3%), which passes the limit of 3% that was set beforehand, as do its trends. Its mean signed error is -0.7%, and its largest is 0.64 eV. Its differences between related molecules are 8% off, and 123 of the 123 that are clearly not zero have the right sign. The other methods' mean errors are PBE0-D3(BJ) 2.6% on 58, r²SCAN-D4 3.9% on 58, B2GP-PLYP-D3(BJ) 1.5% on 58, CCSD(T) 0.8% on 57.", "On 34 measured adiabatic ionisation energies of main-group molecules (mostly small hydrides, halides and alkyls, and none of Ga, In, Sn or Zn), ωB97M-V is off by a mean of 0.16 eV (1.6%), which passes the limit of 3% that was set beforehand, as do its trends. Its mean signed error is -1.5%, and its largest is 0.49 eV. Its differences between related molecules are 6% off, and 62 of the 63 that are clearly not zero have the right sign. The other methods' mean errors are PBE0-D3(BJ) 2.0% on 52, r²SCAN-D4 2.6% on 52, B2GP-PLYP-D3(BJ) 1.4% on 52, CCSD(T) 0.7% on 52. Cases that ωB97M-V was probably fitted to don't count for it.", "On 16 measured thresholds of dissociative ionisation (of halomethanes, three hydrides and three carbonyls), ωB97M-V is off by a mean of 0.25 eV (2.1%), which passes the limit of 3% that was set beforehand, as do its trends. Its mean signed error is -2.1%, and its largest is 0.86 eV. Its differences between related molecules are 8% off, and 20 of the 21 that are clearly not zero have the right sign. The other methods' mean errors are PBE0-D3(BJ) 0.8% on 16, r²SCAN-D4 2.1% on 16, B2GP-PLYP-D3(BJ) 4.0% on 16, CCSD(T) 1.0% on 14.", "Vertical affinities and the other thresholds have no check of their own."], "check_of_the_search": "120 of these molecules, of up to 25 atoms, were drawn at random and calculated again from other starts, with twice the search. Of 63 main-group ones, 59 kept their ionisation energies and adiabatic affinity within 0.05 eV (about 0.5% of an ionisation energy), and in 1 a value changed by over 0.2 eV or only one search found the ion. Of 57 with a transition metal, 54 kept their ionisation energies and adiabatic affinity within 0.05 eV (about 0.5% of an ionisation energy), and in none a value changed by over 0.2 eV or only one search found the ion.", "check_in_a_second_code": "Psi4 1.11 repeated ωB97M-V's single points for 56 small molecules drawn at random, from its own first guess and with no search for the electronic state. Of 99 adiabatic ionisation energies and affinities, 88 agree within 0.02 eV (about 0.2% of an ionisation energy, or 1% of an affinity), and 9 differ by over 0.1 eV. In 8 of those Psi4's total energies are the higher, as they would be if it stopped in a higher state. The median difference is 0.3 meV. ", "doubts": ["Some of these results are doubtful; see the notes after them."], "ionisation": {"vertical_ionisation_energy": {"eV": {"ωB97M-V": 12.28, "PBE0-D3(BJ)": 12.05, "r²SCAN-D4": 11.92, "B2GP-PLYP-D3(BJ)": 12.11, "CCSD(T)": 12.05}, "agreement": "They agree on its sign, and span 0.36 eV (3% of ωB97M-V's).", "of_which_eV": {"spin–orbit": 0.0}}, "adiabatic_ionisation_energy": {"eV": {"ωB97M-V": 12.2, "PBE0-D3(BJ)": 11.97, "r²SCAN-D4": 11.87, "B2GP-PLYP-D3(BJ)": 12.03, "CCSD(T)": 12.02}, "agreement": "They agree on its sign, and span 0.33 eV (3% of ωB97M-V's).", "of_which_eV": {"zero-point": 0.02, "spin–orbit": 0.0}}, "the_ion's_relaxation_from_the_neutral's_structure_in_ωB97M-V_eV": -0.09, "the_orbital_that_is_emptied_in_ωB97M-V": {"percent_on": {"C 2s": 51, "C 2p": 42}, "rms_radius_Å": 1.0, "without_that_electron_it_is_a": "doublet"}}, "attachment": {"notes": ["At the neutral's structure, HNC⁻ isn't bound in these calculations, so no vertical affinity is given.", "No form of HNC⁻ was found that holds its electron and lies less than 1 eV above HNC, in ωB97X-D3(BJ) and without zero-point energy.", "With its dipole of 3.0 D in ωB97M-V, the neutral may hold an electron very weakly at its own structure, farther out than these bases reach."]}, "breaking": {"a_threshold_is": "The least energy that an electron has to bring, for two parts at rest in their lowest forms. An ion can appear later than that, since no barrier or rate of breaking is calculated, and attachment happens only at the molecule's resonances, which aren't calculated either. A negative threshold means that the step gives out energy. To break a bond into neutrals or an ion pair, an electron usually has to excite the molecule first, which can take several eV more than the energy given. Only the breaks that are listed were calculated, and another, such as one within a ligand or the loss of H2 or HX, may need less.", "breaks": [{"parts": [{"species": "CN", "name": "cyano radical", "spins": {"CN": "doublet", "CN⁺": "triplet", "CN⁻": "singlet"}, "in_ωB97M-V_eV": {"adiabatic ionisation energy": 13.84, "adiabatic electron affinity": 4.18}}, {"species": "H", "name": "hydrogen atom", "spins": {"H": "doublet", "H⁺": "singlet", "H⁻": "singlet"}, "in_ωB97M-V_eV": {"adiabatic ionisation energy": 13.45, "adiabatic electron affinity": 0.76}}], "thresholds": [{"bond dissociation energy at 0 K": "HNC → CN + H", "eV": {"ωB97M-V": 5.12, "PBE0-D3(BJ)": 4.84, "r²SCAN-D4": 4.69, "B2GP-PLYP-D3(BJ)": 4.85, "CCSD(T)": 4.76}, "agreement": "They agree on its sign, and span 0.43 eV (8% of ωB97M-V's).", "of_which_eV": {"zero-point": -0.29, "spin–orbit": 0.0}}, {"dissociative ionisation": "e⁻ + HNC → CN⁺ + H + 2 e⁻", "eV": {"ωB97M-V": 18.96, "PBE0-D3(BJ)": 18.74, "r²SCAN-D4": 18.59, "B2GP-PLYP-D3(BJ)": 18.86, "CCSD(T)": 18.75}, "agreement": "They agree on its sign, and span 0.37 eV (2% of ωB97M-V's).", "of_which_eV": {"zero-point": -0.32, "spin–orbit": 0.0}, "dissociation_energy_of_HNC⁺_into_these_in_ωB97M-V_eV": 6.76}, {"dissociative ionisation": "e⁻ + HNC → CN + H⁺ + 2 e⁻", "eV": {"ωB97M-V": 18.57, "PBE0-D3(BJ)": 18.48, "r²SCAN-D4": 18.3, "B2GP-PLYP-D3(BJ)": 18.43, "CCSD(T)": 18.36}, "agreement": "They agree on its sign, and span 0.27 eV (1% of ωB97M-V's).", "of_which_eV": {"zero-point": -0.29, "spin–orbit": 0.0}, "dissociation_energy_of_HNC⁺_into_these_in_ωB97M-V_eV": 6.37}, {"dissociative attachment": "e⁻ + HNC → CN⁻ + H", "eV": {"ωB97M-V": 0.94, "PBE0-D3(BJ)": 0.95, "r²SCAN-D4": 0.91, "B2GP-PLYP-D3(BJ)": 0.86, "CCSD(T)": 0.9}, "agreement": "They agree on its sign, and span 0.09 eV (10% of ωB97M-V's).", "of_which_eV": {"zero-point": -0.3, "spin–orbit": 0.0}}, {"dissociative attachment": "e⁻ + HNC → CN + H⁻", "eV": {"ωB97M-V": 4.36, "PBE0-D3(BJ)": 4.25, "r²SCAN-D4": 4.01, "B2GP-PLYP-D3(BJ)": 4.35, "CCSD(T)": 4.04}, "agreement": "They agree on its sign, and span 0.35 eV (8% of ωB97M-V's).", "of_which_eV": {"zero-point": -0.29, "spin–orbit": 0.0}}, {"ion pair": "e⁻ + HNC → CN⁻ + H⁺ + e⁻", "eV": {"ωB97M-V": 14.39, "PBE0-D3(BJ)": 14.58, "r²SCAN-D4": 14.52, "B2GP-PLYP-D3(BJ)": 14.43, "CCSD(T)": 14.5}, "agreement": "They agree on its sign, and span 0.19 eV (1% of ωB97M-V's).", "of_which_eV": {"zero-point": -0.3, "spin–orbit": 0.0}}]}, {"parts": [{"species": "NH", "name": "imidogen", "spins": {"NH": "triplet", "NH⁺": "doublet", "NH⁻": "doublet"}, "in_ωB97M-V_eV": {"adiabatic ionisation energy": 13.44, "adiabatic electron affinity": 0.31}}, {"species": "C", "name": "carbon atom", "spins": {"C": "triplet", "C⁺": "doublet", "C⁻": "quartet"}, "in_ωB97M-V_eV": {"adiabatic ionisation energy": 11.3, "adiabatic electron affinity": 1.32}}], "thresholds": [{"bond dissociation energy at 0 K": "HNC → NH + C", "eV": {"ωB97M-V": 9.13, "PBE0-D3(BJ)": 8.97, "r²SCAN-D4": 8.84, "B2GP-PLYP-D3(BJ)": 8.96, "CCSD(T)": 8.98}, "agreement": "They agree on its sign, and span 0.29 eV (3% of ωB97M-V's).", "of_which_eV": {"zero-point": -0.23, "spin–orbit": 0.0}}, {"dissociative ionisation": "e⁻ + HNC → NH⁺ + C + 2 e⁻", "eV": {"ωB97M-V": 22.57, "PBE0-D3(BJ)": 22.67, "r²SCAN-D4": 22.47, "B2GP-PLYP-D3(BJ)": 22.48, "CCSD(T)": 22.46}, "agreement": "They agree on its sign, and span 0.21 eV (1% of ωB97M-V's).", "of_which_eV": {"zero-point": -0.25, "spin–orbit": 0.0}, "dissociation_energy_of_HNC⁺_into_these_in_ωB97M-V_eV": 10.37}, {"dissociative ionisation": "e⁻ + HNC → NH + C⁺ + 2 e⁻", "eV": {"ωB97M-V": 20.44, "PBE0-D3(BJ)": 20.48, "r²SCAN-D4": 20.51, "B2GP-PLYP-D3(BJ)": 20.28, "CCSD(T)": 20.18}, "agreement": "They agree on its sign, and span 0.33 eV (2% of ωB97M-V's).", "of_which_eV": {"zero-point": -0.23, "spin–orbit": 0.0}, "dissociation_energy_of_HNC⁺_into_these_in_ωB97M-V_eV": 8.23}, {"dissociative attachment": "e⁻ + HNC → NH⁻ + C", "eV": {"ωB97M-V": 8.82, "PBE0-D3(BJ)": 8.74, "r²SCAN-D4": 8.54, "B2GP-PLYP-D3(BJ)": 8.72, "CCSD(T)": 8.67}, "agreement": "They agree on its sign, and span 0.28 eV (3% of ωB97M-V's).", "of_which_eV": {"zero-point": -0.23, "spin–orbit": 0.0}}, {"dissociative attachment": "e⁻ + HNC → NH + C⁻", "eV": {"ωB97M-V": 7.81, "PBE0-D3(BJ)": 7.56, "r²SCAN-D4": 7.36, "B2GP-PLYP-D3(BJ)": 7.78, "CCSD(T)": 7.73}, "agreement": "They agree on its sign, and span 0.45 eV (6% of ωB97M-V's).", "of_which_eV": {"zero-point": -0.23, "spin–orbit": 0.0}}, {"ion pair": "e⁻ + HNC → NH⁻ + C⁺ + e⁻", "eV": {"ωB97M-V": 20.13, "PBE0-D3(BJ)": 20.25, "r²SCAN-D4": 20.21, "B2GP-PLYP-D3(BJ)": 20.04, "CCSD(T)": 19.87}, "agreement": "They agree on its sign, and span 0.38 eV (2% of ωB97M-V's).", "of_which_eV": {"zero-point": -0.23, "spin–orbit": 0.0}}]}], "notes": ["In ωB97M-V the lowest dissociative ionisation here is e⁻ + HNC → CN + H⁺ + 2 e⁻, at 18.57 eV. It's the lowest in the other methods too.", "In ωB97M-V the lowest dissociative attachment here is e⁻ + HNC → CN⁻ + H, at 0.94 eV. It's the lowest in the other methods too."]}, "structures": [{"species": "HNC", "spin": "singlet", "spins_relaxed": ["singlet", "triplet"], "starts_relaxed": {"by the learned potential": 8, "by DFT": 5}, "in_ωB97X-D3(BJ)": {"parts": [{"part": "C", "count": 1, "distances_Å": {"N–C": 1.164}, "Hirshfeld_charge_e": -0.06}, {"part": "NH", "count": 1, "distances_Å": {"N–H": 0.998}, "Hirshfeld_charge_e": 0.06}], "angles_degrees": {"C–N–H": [180]}, "zero_point_energy_eV": 0.431, "harmonic_wavenumbers_cm⁻¹": "487 487 2140 3833", "atoms_Å": "C 0.000 0.000 0.000; N -1.164 0.015 -0.014; H -2.162 0.028 -0.027"}}, {"species": "HNC⁺", "spin": "doublet", "⟨S²⟩_in_ωB97M-V": 0.77, "starts_relaxed": {"by the learned potential": 18, "by DFT": 7}, "in_ωB97X-D3(BJ)": {"parts": [{"part": "C", "count": 1, "distances_Å": {"N–C": 1.131}, "Hirshfeld_charge_e": 0.58, "Hirshfeld_spin": 1.05}, {"part": "NH", "count": 1, "distances_Å": {"N–H": 1.021}, "Hirshfeld_charge_e": 0.42, "Hirshfeld_spin": -0.05}], "angles_degrees": {"C–N–H": [180]}, "zero_point_energy_eV": 0.447, "harmonic_wavenumbers_cm⁻¹": "648 648 2348 3573", "atoms_Å": "C 0.000 0.000 0.000; N -1.131 0.001 -0.014; H -2.152 0.003 -0.026"}}], "notes_on_the_results": {"doubts": ["ωB97M-V is 0.36 eV from CCSD(T) for HNC → CN + H, so the main value is unsure.", "The methods disagree on the spin of NH⁺: the quartet is lower in PBE0-D3(BJ) and r²SCAN-D4, by up to 0.21 eV. The relaxed NH⁺ is taken as the doublet in every method.", "In the reference determinant of CCSD(T), NH⁺ is a mixture of spins (⟨S²⟩ is 1.07, against 0.75 for a pure doublet), which makes CCSD(T) less sure."]}, "run_times": ["search over shapes, conformers and spins, with the learned potential OrbMol-v2, 3 runs (2 to 3 atoms): 11 to 14 s each on 4 vCPUs (AMD EPYC).", "ωB97X-D3(BJ) relaxations of a neutral species, with its vibrations, and its single points in four functionals and with spin–orbit coupling, and its ions at that structure, its Hartree–Fock orbitals and its dipole in small fields, in PySCF, 5 runs (1 to 3 atoms): 6 to 64 s each on 4 vCPUs (AMD EPYC).", "CCSD(T) in a quadruple-zeta basis, in PySCF, 14 runs (1 to 3 atoms): 4 to 26 s each on 4 vCPUs (AMD EPYC, Intel Xeon).", "search over the ions' shapes, conformers and spins, with the learned potential OrbMol-v2 (3 atoms): 20 s on 4 vCPUs (AMD EPYC).", "ωB97X-D3(BJ) relaxations of a cation, with its vibrations, and its single points in four functionals and with spin–orbit coupling, in PySCF, 5 runs (1 to 3 atoms): 4 to 50 s each on 4 vCPUs (AMD EPYC).", "ωB97X-D3(BJ) relaxations of an anion, in PySCF (3 atoms): 56 s on 4 vCPUs (AMD EPYC).", "ωB97X-D3(BJ) relaxations of an anion, with its vibrations, and its single points in four functionals and with spin–orbit coupling, in PySCF, 4 runs (1 to 2 atoms): 4 to 27 s each on 4 vCPUs (AMD EPYC)."]}